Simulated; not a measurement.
{"formula": "Rb3AlF7", "space_group": "P4/mbm", "property": "magnetic ordering temperature, exchange couplings and magnons", "method": {"name": "r²SCAN linear response, with a classical Monte Carlo", "program": "The DFT code and UppASD 6.0.2"}, "notes": ["These values belong to the calculated collinear order, which may well not be the real one, and another order would have others.", "The spins are turned slightly, with all the electrons free to relax, and the energy is mapped on E = −Σ J e·e over pairs of unit vectors, so a positive J favours parallel spins.", "The Curie–Weiss temperature is much rougher than an ordering temperature, and can have the wrong sign where couplings compete.", "A coupling's neighbours are the number of such pairs that an atom of its first site has, on average.", "An element's sites are numbered as they come in the structure.", "The remaining notes are on the crystal's structure and ground state.", "r²SCAN can give a metal moments that are too large, or that the real one lacks, and can choose the wrong order."], "caution": "Some of these results are doubtful; see the notes after them.", "structure": {"cell": {"a": 7.901, "c": 5.917}, "sites": [["Rb", "2a", 0, 0, 0], ["Rb", "4h", 0.1863, 0.6863, 0.5], ["Al", "2d", 0, 0.5, 0], ["F", "2b", 0, 0, 0.5], ["F", "4g", 0.1606, 0.6606, 0], ["F", "8k", 0.3883, 0.8883, 0.2204]], "relaxed_in": "r²SCAN", "starting_structure": "a calculated one from the Alexandria database"}, "values": {"curie_temperature_K": 49, "mean_field_temperature_K": 114, "curie_weiss_temperature_K": 98, "model_keeps_the_order": true, "magnon_bandwidth_meV": 479, "spin_wave_stiffness_meV_Å2": 326, "exchange_stiffness_pJ_per_m": 0.71, "mean_spins_with_what_they_induce_μB": {"F1": 0.27, "F3": 0.18}, "chief_couplings": [{"pair": "F3–F3", "distance_Å": 2.5, "neighbours": 1, "J_meV": 11.8}, {"pair": "F3–F3", "distance_Å": 2.61, "neighbours": 1, "J_meV": 5.8}, {"pair": "F3–F3", "distance_Å": 3.31, "neighbours": 1, "J_meV": 0.31}, {"pair": "F3–F3", "distance_Å": 3.61, "neighbours": 1, "J_meV": 6.9}, {"pair": "F3–F3", "distance_Å": 4.14, "neighbours": 1, "J_meV": 0.03}, {"pair": "F3–F3", "distance_Å": 5.21, "neighbours": 4, "J_meV": 0.8}, {"pair": "F1–F3", "distance_Å": 3.6, "neighbours": 8, "J_meV": 0.47}, {"pair": "F1–F1", "distance_Å": 5.59, "neighbours": 4, "J_meV": 3.3}]}, "ground_state": {"method": "r²SCAN", "program": "dft", "energy_above_hull_meV_per_atom": 56, "magnetic_order": "ferromagnetic", "kind_of_order_is_decided_in_this_method": false}, "notes_on_the_results": {"notes": ["No d or f shell in it has a moment of over 0.25 μB, so the model takes the atoms with the largest moments for its spins. Such moments needn't act as rigid spins, so its temperatures may be far off.", "An oxide or a halide without a gap is often a false metal, whose couplings can be far from the real crystal's.", "In this calculation it is a metal. The moment on F2 (0.11 μB) counts as induced, and not as a spin. Induced moments are by Hirshfeld's partitioning.", "All of one atom's couplings add up to: F1 +15.9, F3 +30.3 meV. The model fades them out between 12 and 24 Å, and each sum is of the faded ones, though the chief couplings are given whole.", "In the model this order is stable against every small turn, so no spiral, canting or other order lies lower.", "Moments this small change their size as they turn, which the model leaves out, so the temperatures may be wrong by a factor of two or more.", "The magnons are from linear spin-wave theory without anisotropy. Their stiffness is the geometric mean of three principal values that run from 110 to 560 meV Å². The higher magnons would be broadened by the electrons' spin flips. The model holds these small moments at a fixed size, so its magnons may be far off.", "The response is on a k-mesh of 250 points, with a smearing of 0.1 eV.", "A metal's distant couplings converge slowly. In our test on 142 metals of up to 16 atoms, by the force theorem, a k-mesh 1.5 times as fine, with the couplings faded out by 36 Å, changed the mean-field temperature by a median 1%. It changed those stiffnesses and magnon speeds that we would give as values by a median 3%, and one in ten by over 14%, and it reversed the order's stability against small turns in 9 of the metals.", "The remaining notes are on the crystal's structure and ground state.", "The magnetic order is undecided, since the lowest states are too close to rank with confidence.", "The ground state's Fermi level lies less than 0.1 eV below a gap of about 7.8 eV, with 2 holes between them for every 22 atoms. The crystal's carriers and moments are those of holes in its anions' p bands. A functional without exact exchange spreads such holes too far, and so can a hybrid on the same symmetric structure. A real crystal would probably trap them, on single anions or in bonds between two, and not be a magnetic metal."]}, "run_times": {"this_property": ["r²SCAN single point (22 atoms, 48 k-points, spin-polarised, light settings): 15 s on 4 vCPUs (Intel Xeon).", "r²SCAN single point with exchange couplings (22 atoms, 250 k-points, spin-polarised): 8.1 min on 16 vCPUs (Intel Xeon).", "UppASD, classical Heisenberg Monte Carlo temperature scan with the model's ground state and spin waves (10 spins and 7,868 couplings per cell, supercells of some thousands of spins): 6.2 min on 2 vCPUs (AMD EPYC).", "Together these used 2.4 vCPU-hours."]}}